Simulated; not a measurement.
{"material": "amorphous SiO₂/largely crystalline HfO₂ with an oxide layer of 75% Sc and 25% Be", "family": "dipole layers between amorphous silica and largely crystalline hafnia", "design": {"dopant": "Be", "codopant": "Sc", "share": 75}, "added_cations_1e14_per_cm2": {"Be": 1.81, "Sc": 5.44}, "method": "Learned potentials made this structure. NEP89 quenched the two films, and PET-MAD relaxed them, and then, with every mass set to 25 u, melted the middle of the stack at 5000 K, held it at 3200 K for 4.5 ps, cooled it to 1400 K in 9 ps and then to 100 K, and relaxed it. r²SCAN at 500 eV (PAW, Γ point, dipole correction) then relaxed it for up to 12 steps, towards 0.12 eV/Å. Atoms tagged 0 stayed where the potentials put them, and those tagged 2 moved as one body. The undoped stacks' and crystalline oxides' values were calculated beforehand in the DFT code, with the same PAW files. A threshold shift is the vacuum step of a blank, which is the same stack with a layer of HfO₂, less this stack's.", "check_against_measurements": "This method missed its check: for six elements, differences between mean shifts were 0.32 V off, where 0.25 was allowed and predicting no change gives 0.44. That supports a large change's direction, and not its size. The other quantities are unchecked. No measured shift was compared for Be. Measured with Sc alone, in other stacks: −0.05 V for a whole film of its oxide, with fixed charge taken out (Adachi et al., ECS Transactions 11(4), 157, 2007).", "limits": "There is no silicon channel, gate metal or fixed charge, and the layer was put at the interface by hand. The potentials have no explicit long-range electrostatics. PET-MAD's energies favour large dipoles more than r²SCAN's do, so it probably exaggerates differences between layers. The slab's free faces can set its gap. The melt's height is fixed by an assumed volume for each oxide, which the added thickness mostly repeats.", "note": "This is one small glass. Its step scatters from glass to glass by 0.6 to 1.2 V, depending on the layer, so only the mean of many is a prediction. A state's shares are as the DFT code divides it among the atoms, and another division would give other shares.", "zero_of_the_shifts": "The blank only adds HfO₂ to HfO₂, which should shift nothing, yet its vacuum step lies 0.26 ± 0.05 V from that of the stack with no layer, for an unknown cause. So the zero of these shifts is unsure by about that much, and those from the blank were mostly more negative than the measured ones. This layer's mean shift is negative from the blank and positive from the stack with no layer, so the calculation doesn't show which way it moves a threshold.", "threshold_shift_of_all_cells_V": {"mean": -0.103, "standard_error": 0.061, "cells": 128, "mean_from_the_stack_with_no_layer": 0.162}, "r2SCAN": {"vacuum_step_hafnia_less_silica_eV": -2.038, "slab_gap_eV": 4.17, "highest_filled_state_shares": {"O": 0.94, "Si": 0.03, "Hf": 0.0, "Sc": 0.03, "Be": 0.0}, "lowest_empty_state_shares": {"O": 0.4, "Si": 0.0, "Hf": 0.58, "Sc": 0.02, "Be": 0.0}, "threshold_shift_V": 0.468, "largest_force_left_eV_per_angstrom": 0.101, "dopants": {"Be": {"effective_coordination_number": 2.95, "oxygen_bond_angstrom": 1.55, "share_of_its_oxygens_on_Si": 0.6, "share_of_its_oxygens_on_Hf": 0.6}, "Sc": {"effective_coordination_number": 4.63, "oxygen_bond_angstrom": 2.069, "share_of_its_oxygens_on_Si": 0.67, "share_of_its_oxygens_on_Hf": 0.56}}, "Si_O_Si_bridges": 39, "oxygens_on_one_Si": 19, "O_O_bonds": 0}, "structure_from_the_learned_potentials": {"cell_angstrom": [10.5, 10.5, 28.0], "elements": "O Si Si O O Si Si O O Si O O O O O O Si Si O O O O O Si O O O O O Si O O Si Si Si O O O O O Si O Si O O Si O Si O O O O O O Si Si Si O Si O Si O O O O O Si Si Si O O O O O O O Hf O O Hf Hf O Hf O Hf O O Hf O O O Hf O O Hf O Hf O O Hf O O O O Hf O O O Hf Hf O O O Hf O Hf O Hf O O O Hf O Hf O Hf O O O Hf O O Hf O O Hf O Hf O O O Hf O O Sc Sc O Sc Be O O O O O O Sc O Sc Sc Be O O O", "tags": "0111011010010010000011001111000001011000110100110100011000110100110110001221211212112121121222211112112222122112222121112112211212111221221121221111111111111111111", "positions_angstrom": [[3.617, 1.126, 7.229], [1.656, 1.049, 10.602], [6.276, 3.162, 13.321], [8.461, 1.347, 10.212], [2.63, 7.328, 5.403], [8.644, 7.796, 13.022], [3.401, 3.04, 14.253], [6.095, 4.151, 5.64], [6.296, 10.097, 14.594], [1.507, 3.139, 6.026], [9.418, 0.23, 5.857], [1.982, 8.065, 9.952], [2.141, 4.634, 5.787], [0.182, 6.115, 5.849], [6.228, 2.731, 9.913], [10.441, 2.784, 5.693], [6.279, 2.517, 5.83], [1.749, 6.162, 6.179], [7.219, 9.412, 6.708], [8.988, 1.961, 7.78], [10.021, 2.144, 13.99], [1.117, 1.792, 11.932], [2.459, 2.173, 5.129], [8.832, 9.543, 6.809], [8.775, 9.427, 13.057], [8.912, 10.326, 15.705], [2.425, 8.172, 12.73], [4.371, 8.361, 10.921], [9.32, 8.074, 6.413], [2.61, 7.685, 8.498], [4.846, 8.746, 6.17], [6.202, 2.205, 7.429], [6.778, 5.261, 6.63], [2.788, 8.695, 11.225], [9.443, 6.507, 6.785], [0.435, 0.887, 9.566], [8.437, 4.057, 10.575], [1.699, 2.822, 7.62], [9.465, 6.393, 8.416], [7.808, 2.2, 5.378], [6.128, 5.254, 15.825], [4.619, 7.209, 13.636], [3.26, 8.761, 5.946], [7.101, 7.401, 13.415], [5.09, 1.649, 5.113], [9.194, 1.832, 6.155], [2.82, 1.801, 9.774], [0.914, 1.404, 13.502], [9.324, 9.931, 8.308], [8.983, 7.006, 11.662], [3.969, 6.852, 8.812], [2.619, 8.9, 7.424], [6.53, 4.688, 8.13], [2.408, 10.242, 11.182], [7.63, 2.672, 10.743], [3.077, 2.262, 8.256], [6.088, 8.315, 7.076], [6.265, 6.781, 6.585], [3.188, 7.774, 14.132], [6.116, 4.587, 14.337], [3.602, 1.123, 5.599], [2.864, 4.4, 13.657], [8.343, 5.433, 6.286], [1.749, 6.509, 7.786], [7.024, 2.268, 14.642], [2.288, 6.605, 14.857], [5.746, 3.326, 8.507], [9.421, 0.921, 8.983], [5.152, 7.475, 9.772], [5.972, 8.356, 8.708], [3.092, 10.142, 5.096], [4.138, 3.494, 8.357], [4.273, 0.777, 16.962], [0.358, 7.94, 20.881], [0.406, 9.692, 22.835], [9.104, 7.864, 17.229], [1.772, 9.69, 21.36], [3.727, 4.764, 18.139], [6.875, 1.033, 17.124], [7.021, 2.683, 21.379], [0.323, 8.011, 18.41], [5.61, 0.938, 20.89], [5.568, 1.17, 15.438], [4.288, 9.798, 18.932], [9.613, 4.434, 22.471], [0.661, 6.445, 16.969], [8.465, 9.688, 22.901], [0.393, 4.452, 18.657], [1.605, 4.134, 17.041], [8.132, 4.433, 21.092], [8.857, 3.935, 15.667], [7.021, 6.184, 21.379], [3.208, 9.688, 22.895], [8.467, 6.187, 22.901], [1.772, 2.689, 21.358], [6.843, 9.663, 19.221], [5.371, 8.039, 18.756], [4.363, 2.502, 18.947], [9.566, 7.377, 14.373], [7.024, 9.685, 21.374], [1.616, 9.583, 19.148], [3.472, 7.668, 17.886], [5.651, 2.683, 22.851], [5.605, 4.433, 20.892], [1.771, 6.19, 21.36], [2.887, 7.94, 21.076], [0.261, 4.883, 14.529], [8.136, 7.935, 21.087], [9.611, 7.936, 22.47], [5.51, 4.332, 18.86], [3.962, 3.072, 15.792], [5.607, 7.929, 20.892], [8.466, 2.683, 22.904], [9.613, 0.937, 22.47], [5.652, 6.182, 22.851], [2.927, 9.681, 17.318], [0.356, 4.439, 20.879], [5.571, 0.899, 18.761], [4.778, 2.321, 13.602], [1.112, 8.938, 16.731], [0.408, 2.689, 22.836], [2.946, 2.677, 17.54], [6.882, 2.74, 19.217], [4.354, 4.437, 22.473], [5.65, 9.686, 22.842], [2.769, 6.032, 16.919], [1.329, 6.218, 19.246], [2.889, 0.938, 21.074], [9.752, 2.436, 18.291], [4.354, 7.936, 22.473], [6.264, 6.217, 19.16], [6.254, 8.575, 17.013], [0.41, 0.92, 18.797], [2.885, 4.442, 21.077], [0.407, 6.187, 22.837], [8.037, 9.594, 17.392], [0.36, 0.943, 20.879], [4.356, 0.936, 22.471], [1.789, 0.992, 17.314], [1.602, 2.727, 19.264], [8.138, 0.936, 21.084], [9.409, 5.913, 15.977], [3.209, 2.689, 22.887], [3.208, 6.19, 22.892], [8.424, 5.958, 10.06], [5.854, 6.028, 12.53], [7.335, 6.336, 15.819], [8.282, 0.666, 13.865], [9.938, 3.58, 14.628], [5.942, 4.166, 12.073], [0.754, 10.36, 13.873], [4.789, 6.14, 16.082], [3.586, 8.881, 15.289], [9.118, 4.973, 17.958], [9.586, 9.9, 18.656], [8.161, 3.142, 17.382], [2.234, 1.922, 14.294], [5.93, 8.06, 15.028], [10.394, 9.128, 15.085], [1.694, 5.253, 14.189], [7.348, 2.19, 12.331], [6.343, 4.135, 16.994], [6.208, 6.512, 10.528]]}, "structure_after_r2SCAN": {"cell_angstrom": [10.5, 10.5, 28.0], "elements": "O Si Si O O Si Si O O Si O O O O O O Si Si O O O O O Si O O O O O Si O O Si Si Si O O O O O Si O Si O O Si O Si O O O O O O Si Si Si O Si O Si O O O O O Si Si Si O O O O O O O Hf O O Hf Hf O Hf O Hf O O Hf O O O Hf O O Hf O Hf O O Hf O O O O Hf O O O Hf Hf O O O Hf O Hf O Hf O O O Hf O Hf O Hf O O O Hf O O Hf O O Hf O Hf O O O Hf O O Sc Sc O Sc Be O O O O O O Sc O Sc Sc Be O O O", "tags": "0111011010010010000011001111000001011000110100110100011000110100110110001221211212112121121222211112112222122112222121112112211212111221221121221111111111111111111", "positions_angstrom": [[3.617, 1.126, 7.229], [1.659, 1.064, 10.564], [6.223, 3.187, 13.218], [8.502, 1.334, 10.218], [2.63, 7.328, 5.403], [8.572, 7.846, 12.89], [3.357, 3.085, 14.117], [6.095, 4.151, 5.64], [6.244, 10.136, 14.415], [1.507, 3.139, 6.026], [9.418, 0.23, 5.857], [1.964, 8.077, 9.931], [2.141, 4.634, 5.787], [0.182, 6.115, 5.849], [6.242, 2.689, 9.884], [10.441, 2.784, 5.693], [6.279, 2.517, 5.83], [1.749, 6.162, 6.179], [7.219, 9.412, 6.708], [8.988, 1.961, 7.78], [9.969, 2.17, 13.885], [1.087, 1.838, 11.857], [2.459, 2.173, 5.129], [8.832, 9.543, 6.809], [8.744, 9.472, 12.933], [8.867, 10.367, 15.56], [2.356, 8.172, 12.668], [4.35, 8.374, 10.902], [9.32, 8.074, 6.413], [2.61, 7.685, 8.498], [4.846, 8.746, 6.17], [6.202, 2.205, 7.429], [6.778, 5.261, 6.63], [2.763, 8.716, 11.189], [9.443, 6.507, 6.785], [0.468, 0.88, 9.506], [8.444, 4.037, 10.532], [1.699, 2.822, 7.62], [9.465, 6.393, 8.416], [7.808, 2.2, 5.378], [6.041, 5.302, 15.694], [4.547, 7.191, 13.543], [3.26, 8.761, 5.946], [7.022, 7.481, 13.266], [5.09, 1.649, 5.113], [9.194, 1.832, 6.155], [2.844, 1.81, 9.773], [0.87, 1.444, 13.418], [9.324, 9.931, 8.308], [8.922, 7.032, 11.559], [3.969, 6.852, 8.812], [2.619, 8.9, 7.424], [6.53, 4.688, 8.13], [2.406, 10.266, 11.168], [7.647, 2.657, 10.695], [3.077, 2.262, 8.256], [6.088, 8.315, 7.076], [6.265, 6.781, 6.585], [3.128, 7.767, 14.048], [6.017, 4.616, 14.218], [3.602, 1.123, 5.599], [2.816, 4.445, 13.523], [8.343, 5.433, 6.286], [1.749, 6.509, 7.786], [6.941, 2.306, 14.564], [2.215, 6.619, 14.771], [5.746, 3.326, 8.507], [9.439, 0.917, 8.968], [5.141, 7.488, 9.758], [5.972, 8.356, 8.708], [3.092, 10.142, 5.096], [4.138, 3.494, 8.357], [4.21, 0.791, 16.809], [0.291, 7.968, 20.696], [0.34, 9.719, 22.651], [9.021, 7.893, 17.067], [1.706, 9.718, 21.176], [3.646, 4.762, 18.003], [6.807, 1.052, 16.952], [6.955, 2.711, 21.195], [0.237, 8.039, 18.238], [5.543, 0.966, 20.706], [5.476, 1.18, 15.277], [4.233, 9.82, 18.783], [9.546, 4.462, 22.287], [0.554, 6.464, 16.822], [8.398, 9.715, 22.716], [0.303, 4.466, 18.47], [1.532, 4.156, 16.87], [8.066, 4.461, 20.908], [8.758, 3.985, 15.462], [6.955, 6.212, 21.194], [3.141, 9.716, 22.711], [8.4, 6.215, 22.716], [1.706, 2.717, 21.174], [6.786, 9.689, 19.048], [5.309, 8.056, 18.576], [4.305, 2.522, 18.777], [9.48, 7.413, 14.237], [6.958, 9.713, 21.19], [1.544, 9.618, 18.981], [3.404, 7.698, 17.764], [5.585, 2.711, 22.667], [5.539, 4.461, 20.708], [1.704, 6.218, 21.176], [2.821, 7.968, 20.892], [0.195, 4.92, 14.362], [8.069, 7.963, 20.903], [9.545, 7.964, 22.286], [5.448, 4.352, 18.684], [3.932, 3.103, 15.651], [5.54, 7.957, 20.708], [8.399, 2.711, 22.72], [9.547, 0.964, 22.285], [5.585, 6.21, 22.667], [2.864, 9.705, 17.183], [0.289, 4.466, 20.695], [5.507, 0.921, 18.587], [4.715, 2.346, 13.449], [1.054, 8.945, 16.578], [0.342, 2.717, 22.652], [2.881, 2.706, 17.38], [6.823, 2.762, 19.037], [4.288, 4.465, 22.289], [5.584, 9.714, 22.657], [2.675, 6.059, 16.828], [1.295, 6.23, 19.051], [2.823, 0.965, 20.89], [9.694, 2.453, 18.063], [4.288, 7.964, 22.289], [6.202, 6.242, 18.989], [6.19, 8.617, 16.843], [0.342, 0.951, 18.615], [2.819, 4.47, 20.892], [0.341, 6.215, 22.653], [7.975, 9.632, 17.226], [0.294, 0.971, 20.694], [4.289, 0.964, 22.287], [1.728, 1.015, 17.15], [1.528, 2.754, 19.085], [8.072, 0.964, 20.9], [9.32, 5.944, 15.807], [3.142, 2.716, 22.703], [3.142, 6.218, 22.708], [8.387, 5.932, 10.002], [5.798, 6.032, 12.447], [7.246, 6.381, 15.656], [8.21, 0.707, 13.732], [9.866, 3.628, 14.458], [5.929, 4.176, 11.955], [0.742, 10.397, 13.775], [4.703, 6.166, 15.992], [3.551, 8.894, 15.173], [9.027, 4.968, 17.775], [9.52, 9.934, 18.485], [8.081, 3.13, 17.159], [2.185, 1.975, 14.214], [5.866, 8.12, 14.87], [10.34, 9.152, 14.929], [1.633, 5.284, 14.058], [7.322, 2.205, 12.275], [6.287, 4.168, 16.837], [6.185, 6.503, 10.486]]}, "run_times": ["melt and quench of 2 cells with the learned potential PET-MAD, 64 runs (163 atoms): 2,626 to 5,977 s each on 4 vCPUs (AMD EPYC, Intel Xeon).", "r²SCAN relaxation, 128 runs (163 atoms): 97 to 1,027 s each on 16 vCPUs (AMD EPYC, Intel Xeon).", "HSE06 single point, 4 runs (163 atoms): 608 to 987 s each on 16 vCPUs (AMD EPYC, Intel Xeon)."]}